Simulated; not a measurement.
{"formula": "BaSbSe2F", "space_group": "P-1", "property": "effective masses", "method": {"name": "r²SCAN+rVV10 without spin–orbit coupling or phonons, as the bare bands' conductivity masses, averaged over each edge's carriers at 300 K", "program": "The DFT code and BoltzTraP2 26.3.1", "known_error": "In our tests against HSE06 with spin–orbit coupling, r²SCAN's mean masses were 8% off for the electrons of 12 semiconductors and 13% off for the holes of nine, which were mostly too light."}, "notes": ["The layers lie in the ab plane.", "A carrier's mass is the harmonic mean over directions.", "The distance to the next band is the least at one k-point, among the states within 0.1 eV of the edge.", "Spin–orbit coupling on its heavy atoms can change the masses markedly.", "Coordinates of k are in the reciprocal axes of the conventional cell.", "The remaining notes are on the crystal's structure and ground state.", "The gap in r²SCAN+rVV10 is typically 20 to 30% too narrow, by our tests."], "caution": "The crystal's structure or ground state is in some doubt; see the notes after the results.", "values": {"electron_mass_mₑ": 0.52, "electron_masses_by_direction_mₑ": {"along b": 0.21, "along a": 1.0, "normal to the ab plane": 37}, "electron_mass_within_layers_mₑ": 0.35, "electron_density_of_states_mass_mₑ": 1.1, "effective_density_of_conduction_states_at_300_K_per_cm3": 2.7e+19, "conduction_bottom_at": "zone-boundary point k = (0, 0.5, 0)", "distance_to_the_next_conduction_band_eV": 0.32, "hole_mass_mₑ": 2.9, "hole_masses_by_direction_mₑ": {"along [110]": 1.7, "along [1−10]": 2.4, "normal to the ab plane": 19}, "hole_mass_within_layers_mₑ": 2.0, "hole_density_of_states_mass_mₑ": 5.5, "effective_density_of_valence_states_at_300_K_per_cm3": 3.3e+20, "valence_top_at": "near k = (−0.22, 0.17, 0.13)", "distance_to_the_next_valence_band_eV": 0.0}, "structure": {"cell": {"a": 6.23, "b": 6.332, "c": 13.815, "alpha": 94.9, "beta": 85.35, "gamma": 90.18}, "sites": [["Ba", "2i", 0.228, 0.0154, 0.1065], ["Ba", "2i", 0.272, 0.4761, 0.8923], ["Sb", "2i", 0.2649, -0.0307, 0.6255], ["Sb", "2i", 0.2303, 0.621, 0.3747], ["Se", "2i", 0.1628, 1.0301, 0.3716], ["Se", "2i", 0.2124, 0.5282, 0.1956], ["Se", "2i", 0.2886, 0.957, 0.8055], ["Se", "2i", 0.3446, 0.3747, 0.6176], ["F", "2i", -0.0003, 0.746, 0.9982], ["F", "2i", 0.4999, 0.2489, 0.0016]], "relaxed_in": "r²SCAN+rVV10", "starting_structure": "a calculated one from the Alexandria database"}, "ground_state": {"method": "r²SCAN+rVV10", "program": "dft", "energy_above_hull_meV_per_atom": 0, "magnetic_order": "none"}, "notes_on_the_results": {"notes": ["The interpolation failed our checks on a uniform k-mesh of 120 points, so these masses are from one of 288, with any finer points near the band edges.", "The remaining notes are on the crystal's structure and ground state.", "The crystal's relaxation moved far from the starting structure."]}, "run_times": {"this_property": ["r²SCAN+rVV10 single point with band energies, 13 runs (20 atoms, 18 k-points): from 7 s (bands at 1 k-point) to 2.1 min (bands at 768 k-points) on 16 vCPUs, summing to 12 min.", "BoltzTraP2, band interpolation and Boltzmann transport (20 atoms, 9 bands, 579 irreducible k-points): 6 s on 4 vCPUs (AMD EPYC).", "BoltzTraP2, band interpolation and Boltzmann transport (20 atoms, 9 bands, 2,009 irreducible k-points): 2.3 min on 32 vCPUs (AMD EPYC).", "Together these used 4.6 vCPU-hours."]}}